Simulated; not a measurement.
{"formula": "Eu3In2P4", "space_group": "Pnnm", "property": "a calculation that gave no result", "of": "relaxed structure and ground state", "method": {"name": "r²SCAN", "program": "ABINIT 10.8.3", "in_general": "The crystal is relaxed with density functional theory in ABINIT, a plane-wave PAW code, using r²SCAN, a meta-GGA functional, with spin. DFT starts from a learned potential's guess (PET-MAD or PET-OMat) where that lies near the starting structure, and from the starting structure too where the guess goes far. A few collinear magnetic orders are tried wherever a moment survives, and the relaxation keeps the starting symmetry unless such an order lowers it. All this is at 0 K, for perfectly ordered crystals, without zero-point energy, spin–orbit coupling, a Hubbard U or long-range dispersion forces. ABINIT's PAW files are the JTH set, which was made with PBE."}, "notes": ["Its times may leave out other runs that it had begun."], "structure": {"relaxed_in": null, "starting_structure": "a measured one from the Crystallography Open Database", "before_relaxation": {"space_group": "Pnnm", "cell": {"a": 6.699, "b": 16.097, "c": 4.271}, "sites": [["Eu", "2a", 0, 0, 0], ["Eu", "4g", 0.2901, 0.1985, 0], ["In", "4g", 0.1376, 0.4138, 0], ["P", "4g", 0.2395, 0.8324, 0], ["P", "4g", 0.2425, 0.5687, 0]]}}, "notes_on_the_results": {"notes": ["It was stopped before it finished."]}, "run_times": {"this_calculation": ["ABINIT, r²SCAN single point, 11 runs (spin-polarised): from 30 min (18 atoms, 12 k-points, light settings) to 7.9 h (36 atoms, 24 k-points, light settings) on 16 vCPUs, summing to 47 h.", "The learned potential PET-OMat, finite-difference Hessian to precondition DFT's relaxation (18 atoms): 11 s on 4 vCPUs (Intel Xeon).", "ABINIT, r²SCAN relaxation (18 atoms, 48 k-points, spin-polarised, 3 steps): 5.0 h on 16 vCPUs (AMD EPYC).", "ABINIT, r²SCAN single point, unfinished, 4 runs (36 atoms, spin-polarised): from 8.0 h (32 k-points, light settings) to 8.0 h (56 k-points) on 16 vCPUs (AMD EPYC), summing to 32 h.", "ABINIT, r²SCAN single point with band energies, unfinished (18 atoms, 112 k-points, spin-polarised): 8.0 h on 16 vCPUs (Intel Xeon).", "Together these used 1479 vCPU-hours."]}}